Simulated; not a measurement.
{"title": "Ligand exchange on a hydrogen-ended face, on Si₀.₅Ge₀.₅(100)-(2×1), with one H on each dimer atom: SiH(NMe₂)₃ binds at Si–H and loses NMe₂ as HNMe₂", "sort": "ligand exchange on a hydrogen-ended face", "process": "Steps of this sort occur in a precursor's half-cycle of atomic layer deposition. These molecules and this surface are one of many combinations that were calculated for comparison, and need not be a working process.", "equation": "Si–H* + SiH(NMe₂)₃ → Si–SiH(NMe₂)₂* + HNMe₂", "notation": "A star marks what is bound to the surface. NMe₂ is dimethylamido.", "surface": "Si₀.₅Ge₀.₅(100)-(2×1), with one H on each dimer atom", "molecules": ["SiH(NMe₂)₃, tris(dimethylamino)silane (3DMAS)", "HNMe₂, dimethylamine"], "series": [{"series": "on several surfaces: SiH(NMe₂)₃ binds at X–H and loses NMe₂ as HNMe₂", "what_changes": "the surface", "here": "Si₀.₅Ge₀.₅(100)-(2×1), with one H on each dimer atom"}, {"series": "on Si₀.₅Ge₀.₅(100)-(2×1), with one H on each dimer atom: a precursor of Si binds at Si–H and loses NMe₂ as HNMe₂", "what_changes": "the rest of the precursor", "here": "SiH(NMe₂)₃"}], "method": {"slab": "The slab was cut from the bulk crystal, with 7 atomic layers and an H-capped back. The lowest 2 layers and their H are held. The cell has r²SCAN+rVV10's own lattice constants. The alloy is one random arrangement, with each layer half Ge and every dimer Si–Ge, whereas Ge gathers at a real face. For this record DFT relaxed all but the 32 held atoms of the slab's 80 (Ge₂₈Si₂₈H₂₄), in a periodic cell of 11.07 by 11.07 Å at 90° (1.22 nm²) that is 30 Å high.", "dft": "Plane-wave PAW DFT in our DFT code, with a cutoff of 510 eV (around which the plane waves fade out), a 2×2 mesh of k-points shifted from Γ by 0.5 and 0.5 of a step, Gaussian smearing of 0.01 eV and a dipole correction. Each gas is one molecule in a box, at the same cutoff. Structures were converged on r²SCAN+rVV10's own forces, to 0.03 eV/Å unless a doubt says otherwise, by our optimiser, in which a learned potential only chooses the next point. Each energy is then a single point with a search for lower electronic states, magnetic ones included. The values in HSE06-D3(BJ), rev-vdW-DF2, RPBE and ωB97M-V are such single points on r²SCAN+rVV10's structures, and not those methods' own minima or saddles. RPBE has no dispersion term, so can put a state that dispersion binds, as it does a large adsorbed molecule, far too high.", "search": "Paths were searched with the potential PET-MAD (PET-MAD-S 1.6, learned from r²SCAN without spin), with D3(BJ) added. From 6 choices of reacting atoms it relaxed 224 poses with the bonds half made, tried to climb from 35 of them to saddles, and drove the bonds from 20 other starts, and found 14 paths, repeats included. The choices were of these sorts: at a SiH bonded to three Ge, with that group's own hydrogen; at a SiH bonded to two Ge and one Si, with that group's own hydrogen; at a SiH bonded to one Ge and two Si, with that group's own hydrogen. A second learned potential made 147 further searches for saddles and relaxed 200 poses of the adsorbed gas. 7 of the lowest paths were then tried in DFT. The record gives one that runs downhill from the gas if there is one, and otherwise the lowest, preferring those without side reactions. Each saddle has a negative curvature in DFT, and was followed down on both sides. A lower path, or another reaction altogether, may exist. Any barrier between the gas and the path's start wasn't searched for in DFT.", "zero_point_terms": "They are harmonic, from the vibrations of 19 atoms at and around the reacting bonds, with all the others held. Each is for r²SCAN+rVV10's own states, and needn't suit a method whose value is between others. None is given for a value whose free molecule isn't wholly among those atoms.", "warnings": "The optimiser's points go through the program's interface for dynamics, which can warn of a trajectory's energy whenever the search jumps to an unrelated structure. A real change of electronic state at a given structure shows against its single point, and is then listed as a doubt."}, "known_errors": ["This sort of step hasn't been checked against measurements. Where 17 of our saddles' energies from the gas were set against experiments, mostly for small molecules on silicon and metals, r²SCAN+rVV10 was off by 0.38 eV on average (70% of their mean size), and too low in 16. On the same structures the error was 0.30 eV (55%) in rev-vdW-DF2, 0.28 eV (51%) in RPBE.", "In 97 random steps of this kind, searched with one potential, a second search with twice the tries found a path more than 0.1 eV lower, or one with no barrier, in 16, where barriers averaged 0.9 eV. Three slower ones hadn't ended, and neither search can find a mechanism that wasn't among its routes.", "On our structures, mostly of non-metals, VASP's single points repeated 133 of r²SCAN+rVV10's barriers to 0.008 eV on average (1% of their mean size), and 159 reaction energies to 0.012 eV (1%). A finer k-mesh moved such values by under 0.01 eV on average (under 1%), and by 0.17 eV at most.", "Energies are electronic ones, extrapolated to no smearing, with no zero-point, thermal or entropy terms and no spin–orbit coupling. They hold for this slab and coverage, and the slab's size wasn't varied for this case."], "doubts": ["Some of these results are doubtful; see the notes after them."], "reacting_bonds": {"site_and_mechanism": "at a SiH bonded to two Ge and one Si, with that group's own hydrogen", "bonds_to_form": ["H73–N84", "Si81–Si49"], "bonds_to_break": ["Si49–H73"], "bonds_free_to_break_or_stay": ["Si81–N84"]}, "outcome": "One saddle was found on the path.", "values": [{"quantity": "barrier", "definition": "The energy of the saddle less that of the adsorbed complex. The path itself starts 0.06 eV above the latter, and no barrier between those two was calculated.", "eV": {"r²SCAN+rVV10": 1.14, "HSE06-D3(BJ)": 1.08, "rev-vdW-DF2": 1.1, "RPBE": 1.38, "ωB97M-V": 1.28}, "agreement": "The slab's 4 methods with dispersion span 0.20 eV, or 18% of r²SCAN+rVV10's value.", "zero_point_term_to_add_eV": {"r²SCAN+rVV10": 0.13}}, {"quantity": "saddle's energy from the gas", "definition": "The energy of the saddle less that of the reactants apart. It's negative where the saddle lies below the gas's level.", "eV": {"r²SCAN+rVV10": 0.56, "HSE06-D3(BJ)": 0.36, "rev-vdW-DF2": 0.55, "RPBE": 1.8, "ωB97M-V": 0.57}, "agreement": "The slab's 4 methods with dispersion agree on the sign, and span 0.21 eV, or 37% of r²SCAN+rVV10's value. RPBE, without dispersion, has the same sign as r²SCAN+rVV10."}, {"quantity": "reverse barrier", "definition": "The energy of the saddle less that of the path's end.", "eV": {"r²SCAN+rVV10": 0.3, "HSE06-D3(BJ)": 0.32, "rev-vdW-DF2": 0.28, "RPBE": 0.3, "ωB97M-V": 0.36}, "agreement": "The slab's 4 methods with dispersion span 0.08 eV, or 27% of r²SCAN+rVV10's value.", "zero_point_term_to_add_eV": {"r²SCAN+rVV10": 0.04}}, {"quantity": "largest rise", "definition": "Each method's own largest rise from one state to a later one, between the reactants and the products, among the states that it calculated. In r²SCAN+rVV10 it's from the adsorbed complex to the saddle.", "eV": {"r²SCAN+rVV10": 1.14, "HSE06-D3(BJ)": 1.08, "rev-vdW-DF2": 1.1, "RPBE": 1.8, "ωB97M-V": 1.28}, "agreement": "The slab's 4 methods with dispersion span 0.20 eV, or 18% of r²SCAN+rVV10's value.", "zero_point_term_to_add_eV": {"r²SCAN+rVV10": 0.13}}, {"quantity": "adsorption energy", "definition": "The energy of the adsorbed complex less that of the reactants apart. It's negative where the gas binds, before it reacts. Only places near the reacting sites were searched.", "eV": {"r²SCAN+rVV10": -0.58, "HSE06-D3(BJ)": -0.71, "rev-vdW-DF2": -0.55, "RPBE": 0.42, "ωB97M-V": -0.71}, "agreement": "The slab's 4 methods with dispersion agree on the sign, and span 0.16 eV, or 28% of r²SCAN+rVV10's value. RPBE, without dispersion, has the opposite sign to r²SCAN+rVV10."}, {"quantity": "reaction energy", "definition": "The energy of the products apart less that of the reactants apart. It's negative where the step releases energy. The surface after was relaxed from this path's end, and may not be in its lowest form.", "eV": {"r²SCAN+rVV10": 0.12, "HSE06-D3(BJ)": -0.15, "rev-vdW-DF2": 0.08, "RPBE": 0.69, "ωB97M-V": 0.07}, "agreement": "The slab's 4 methods with dispersion disagree on the sign, and span 0.27 eV, or 225% of r²SCAN+rVV10's value. RPBE, without dispersion, has the same sign as r²SCAN+rVV10."}, {"quantity": "reaction energy before anything leaves", "definition": "The energy of the path's end less that of the reactants apart.", "eV": {"r²SCAN+rVV10": 0.26, "HSE06-D3(BJ)": 0.04, "rev-vdW-DF2": 0.27, "RPBE": 1.5, "ωB97M-V": 0.21}, "agreement": "The slab's 4 methods with dispersion agree on the sign, and span 0.23 eV, or 88% of r²SCAN+rVV10's value. RPBE, without dispersion, has the same sign as r²SCAN+rVV10."}, {"quantity": "desorption energy of what leaves", "definition": "The energy of the products apart less that of the path's end. It includes the surface's relaxation afterwards, and no barrier to it was searched for.", "eV": {"r²SCAN+rVV10": -0.14, "HSE06-D3(BJ)": -0.2, "rev-vdW-DF2": -0.19, "RPBE": -0.81, "ωB97M-V": -0.14}, "agreement": "The slab's 4 methods with dispersion agree on the sign, and span 0.06 eV, or 43% of r²SCAN+rVV10's value. RPBE, without dispersion, has the same sign as r²SCAN+rVV10.", "zero_point_term_to_add_eV": {"r²SCAN+rVV10": -0.04}}], "notes": ["A separate search over sites and conformers found no product of this equation alone that lies more than 0.05 eV below this path's.", "No rate is given, since the barrier or the vibrations that were calculated don't support one.", "HSE06-D3(BJ)'s values are less sure, since the program warned of the saddle (dispersion reference change)."], "states": {"about": "All of these are r²SCAN+rVV10's, unless a key names another method. An atom's number is its place in the cell, and a bonded neighbour is any atom within about 1.3 times the sum of the covalent radii, which at a saddle can be a mere contact. Energies count from the surface before the step, with any arriving gas far away. An imaginary wavenumber is from DFT's curvature along a direction that the optimiser's model gave, so its size is a lower limit. Stiff vibrations are the harmonic ones above 1300 cm⁻¹, of the atoms around the reacting bonds alone. Bader's charges are left out where their basins were doubtful, and on a slab with covalent bonds between like atoms, where their signs can mislead. Löwdin's are on another scale, and are too positive by the electrons that their orbitals miss, as their mean shows. A slab's gap and edges are those of the whole thin slab at its k-points, surface states and underside included, so they aren't the material's own. Those points omit Γ, so they can overstate even the slab's gap, and serve only to compare states. Where a molecule has no bound empty level, its LUMO is a state of its box. The dipole is the whole cell's, and is positive where its positive end is on top.", "in_order": [{"state": "the surface before the step", "is": "a minimum", "lengths_Å": {"Si49–H73": 1.49}, "stiff_vibrations_per_cm": [2055, 2159], "bonded_neighbours_Å": {"Si49": "H73 1.49, Si42 2.36, Ge41 2.40, Ge52 2.45", "H73": "Si49 1.49"}, "loewdin_charges_e": {"Si49": 0.2, "H73": -0.04, "mean of all atoms": 0.03}, "gap_eV": {"r²SCAN+rVV10": 1.68, "HSE06-D3(BJ)": 2.07}, "band_edges_from_the_vacuum_eV": {"r²SCAN+rVV10": {"highest_filled": -5.06, "lowest_empty": -3.38}, "HSE06-D3(BJ)": {"highest_filled": -5.27, "lowest_empty": -3.2}}, "dipole_e_Å": 0.01}, {"state": "the arriving gas", "is": "a molecule of SiC₆H₁₉N₃", "lengths_Å": {"Si81–N84": 1.71}, "bonded_neighbours_Å": {"Si81": "H82 1.49, N84 1.71, N102 1.72, N93 1.72", "N84": "C85 1.45, C83 1.45, Si81 1.71"}, "loewdin_charges_e": {"Si81": 1.31, "N84": -0.48, "mean of all atoms": 0.04}, "homo_lumo_gap_eV": {"r²SCAN+rVV10": 4.7, "HSE06-D3(BJ)": 5.08}}, {"state": "the adsorbed complex", "is": "a minimum off the path, the lowest that was found with the gas whole, which may lie at another site", "energy_eV": -0.58, "lengths_Å": {"Si81–N84": 1.72, "Si81–H73": 3.05, "Si81–H80": 3.07}, "bonded_neighbours_Å": {"H73": "Si49 1.49", "H80": "Ge56 1.53", "Si81": "H82 1.49, N102 1.71, N93 1.71, N84 1.72", "N84": "C83 1.45, C85 1.45, Si81 1.72"}, "loewdin_charges_e": {"H73": -0.06, "H80": -0.03, "Si81": 1.3, "N84": -0.48, "mean of all atoms": 0.03}, "gap_eV": {"r²SCAN+rVV10": 1.67, "HSE06-D3(BJ)": 2.07}, "dipole_e_Å": 0.23}, {"state": "the path's start", "is": "a minimum", "energy_eV": -0.52, "lengths_Å": {"H73–N84": 2.67, "Si81–Si49": 4.21, "Si49–H73": 1.49, "Si81–N84": 1.72}}, {"state": "the saddle", "is": "a saddle", "energy_eV": 0.56, "lengths_Å": {"H73–N84": 1.02, "Si81–Si49": 2.74, "Si49–H73": 2.53, "Si81–N84": 2.0}, "angles_deg": {"Si49–H73–N84": 116, "Si81–N84–H73": 103, "H73–Si49–Si81": 55, "N84–Si81–Si49": 81}, "imaginary_wavenumber_per_cm": 45, "bonded_neighbours_Å": {"Si49": "Si42 2.38, Si81 2.74, Ge41 2.44, Ge52 2.47", "H73": "N84 1.02", "Si81": "H82 1.49, N93 1.71, N102 1.75, N84 2.00, Si49 2.74", "N84": "H73 1.02, C85 1.48, C83 1.48, Si81 2.00"}, "loewdin_charges_e": {"Si49": -0.17, "H73": 0.32, "Si81": 1.12, "N84": -0.29, "mean of all atoms": 0.03}, "gap_eV": {"r²SCAN+rVV10": 1.68, "HSE06-D3(BJ)": 2.07}, "dipole_e_Å": 0.86}, {"state": "the path's end", "is": "a minimum", "energy_eV": 0.26, "lengths_Å": {"H73–N84": 1.01, "Si81–Si49": 2.4, "Si49–H73": 3.06, "Si81–N84": 3.2}, "bonded_neighbours_Å": {"Si49": "Si42 2.40, Si81 2.40, Ge41 2.44, Ge52 2.45", "H73": "N84 1.01", "Si81": "H82 1.51, N93 1.70, N102 1.72, Si49 2.40", "N84": "H73 1.01, C83 1.45, C85 1.45"}, "loewdin_charges_e": {"Si49": -0.01, "H73": 0.28, "Si81": 0.99, "N84": -0.38, "mean of all atoms": 0.03}, "gap_eV": {"r²SCAN+rVV10": 1.7, "HSE06-D3(BJ)": 2.09}, "dipole_e_Å": 0.41}, {"state": "the surface after the step", "is": "a minimum", "lengths_Å": {"Si81–Si49": 2.35}, "stiff_vibrations_per_cm": [2045, 2205], "bonded_neighbours_Å": {"Si49": "Si81 2.35, Si42 2.37, Ge41 2.40, Ge52 2.46", "Si81": "H82 1.48, N93 1.72, N102 1.72, Si49 2.35"}, "loewdin_charges_e": {"Si49": 0.01, "Si81": 0.97, "mean of all atoms": 0.03}, "gap_eV": {"r²SCAN+rVV10": 1.68, "HSE06-D3(BJ)": 2.07}, "band_edges_from_the_vacuum_eV": {"r²SCAN+rVV10": {"highest_filled": -4.63, "lowest_empty": -2.96}, "HSE06-D3(BJ)": {"highest_filled": -4.86, "lowest_empty": -2.79}}, "dipole_e_Å": 0.3}, {"state": "the leaving gas", "is": "a molecule of C₂H₇N", "lengths_Å": {"H73–N84": 1.01}, "bonded_neighbours_Å": {"H73": "N84 1.01", "N84": "H73 1.01, C83 1.45, C85 1.45"}, "loewdin_charges_e": {"H73": 0.31, "N84": -0.41, "mean of all atoms": 0.04}, "homo_lumo_gap_eV": {"r²SCAN+rVV10": 5.15, "HSE06-D3(BJ)": 5.61}}]}, "structures": {"about": "Positions in Å of the reacting groups and the atoms that hold them, with the vacuum along +z. The slab is periodic in its plane, so two bonded atoms may be printed a cell apart. The minima and saddles are r²SCAN+rVV10's.", "the path's start": "Ge41 4.23 4.08 13.93; Si42 6.99 6.84 13.85; Si49 6.06 5.07 15.11; Ge52 7.78 3.32 15.16; H73 5.69 5.46 16.50; Si81 7.21 6.57 18.87; H82 8.00 5.85 17.83; C83 5.94 4.11 18.96; N84 5.86 5.54 19.16; C85 4.68 5.95 19.88; H86 5.96 3.57 19.92; H87 6.85 3.86 18.41; H88 5.09 3.75 18.38; H89 4.66 7.03 20.02; H90 4.62 5.47 20.87; H91 3.77 5.66 19.33; C92 5.37 8.25 17.63; N93 6.54 8.10 18.47; C94 7.22 9.36 18.67; H95 4.83 7.30 17.54; H96 5.63 8.58 16.61; H97 4.68 9.00 18.04; H98 7.46 9.84 17.71; H99 8.14 9.22 19.22; H100 6.58 10.06 19.23; C101 9.70 6.31 20.11; N102 8.35 6.85 20.11; C103 7.99 7.49 21.35; H104 9.92 5.83 19.16; H105 9.84 5.57 20.91; H106 10.44 7.11 20.27; H107 8.66 8.33 21.58; H108 6.97 7.88 21.29; H109 8.03 6.79 22.20", "the saddle": "Ge41 4.30 4.13 13.98; Si42 6.97 6.79 13.89; Si49 6.08 5.11 15.32; Ge52 7.77 3.33 15.11; H73 4.60 4.34 17.22; Si81 6.59 5.55 17.98; H82 7.90 5.22 17.34; C83 5.51 2.92 18.35; N84 5.03 4.30 18.14; C85 4.00 4.66 19.14; H86 6.03 2.87 19.30; H87 6.19 2.66 17.54; H88 4.66 2.22 18.34; H89 3.72 5.71 19.02; H90 4.40 4.51 20.14; H91 3.12 4.03 19.00; C92 4.85 7.66 17.31; N93 5.93 7.13 18.11; C94 6.64 8.18 18.82; H95 4.28 6.86 16.82; H96 5.20 8.33 16.52; H97 4.16 8.23 17.95; H98 6.96 8.96 18.12; H99 7.52 7.78 19.32; H100 5.99 8.65 19.57; C101 8.45 4.53 19.81; N102 7.21 5.25 19.59; C103 6.62 5.69 20.83; H104 8.90 4.25 18.87; H105 8.29 3.62 20.40; H106 9.17 5.15 20.37; H107 7.33 6.29 21.41; H108 5.74 6.31 20.64; H109 6.32 4.85 21.47", "the path's end": "Ge41 4.25 4.11 14.04; Si42 6.99 6.79 13.91; Si49 6.13 5.03 15.29; Ge52 7.81 3.26 15.12; H73 3.81 4.28 17.14; Si81 6.82 5.75 17.47; H82 8.24 5.82 16.96; C83 4.72 2.89 18.29; N84 4.10 4.19 18.11; C85 2.93 4.36 18.96; H86 5.17 2.83 19.29; H87 5.52 2.75 17.56; H88 4.02 2.05 18.20; H89 2.46 5.32 18.75; H90 3.25 4.36 20.01; H91 2.18 3.57 18.84; C92 4.90 7.76 17.22; N93 6.11 7.25 17.81; C94 6.70 8.16 18.78; H95 4.46 7.02 16.55; H96 5.08 8.68 16.64; H97 4.15 8.00 17.99; H98 6.95 9.12 18.32; H99 7.61 7.73 19.19; H100 6.01 8.36 19.61; C101 8.27 4.12 19.21; N102 7.12 4.96 18.97; C103 6.29 5.16 20.14; H104 8.94 4.13 18.35; H105 7.99 3.07 19.40; H106 8.83 4.48 20.08; H107 6.86 5.69 20.91; H108 5.41 5.73 19.88; H109 5.97 4.20 20.57"}, "notes_on_the_results": {"doubts": ["The products apart lie below the path's end, so the surface or the molecule has rearranged, and the desorption energy is no plain binding energy."]}, "run_times": ["search for the step's paths with the learned potential PET-MAD and D3(BJ) (109 atoms): 7,782 s on 16 vCPUs (AMD EPYC).", "first guesses at the step's saddles with the learned potential PET-MAD and D3(BJ) (109 atoms): 724 s on 16 vCPUs (AMD EPYC).", "searches for saddles and their ends with a learned potential, and not DFT, 3 runs (109 atoms): 17 to 227 s each on one shared H100.", "turning groups about their bonds, with no energies: 3 s on 4 vCPUs (AMD EPYC).", "relaxations with a learned potential, and not DFT, 2 runs (99 to 109 atoms): 21 to 49 s each on one shared H100.", "checks of the proposed structures with the learned potential PET-MAD and D3(BJ), 2 runs (109 atoms): 90 to 187 s each on 8 vCPUs (AMD EPYC, Intel Xeon).", "r²SCAN+rVV10 relaxation in our DFT code, with the learned potential PET-MAD choosing the steps, 10 runs (80 to 109 atoms): 56 to 613 s each on 16 vCPUs (AMD EPYC, Intel Xeon).", "r²SCAN+rVV10 single point in our DFT code, with a search for lower electronic states, 13 runs (80 to 109 atoms): 73 to 415 s each on 16 vCPUs (AMD EPYC, Intel Xeon).", "r²SCAN+rVV10 relaxation of a molecule in our DFT code, with the learned potential PET-MAD choosing the steps, 3 runs (10 to 29 atoms): 27 to 51 s each on 8 vCPUs (AMD EPYC, Intel Xeon).", "r²SCAN+rVV10 single point of a molecule in our DFT code, with a search for lower electronic states, 3 runs (10 to 29 atoms): 24 to 42 s each on 8 vCPUs (AMD EPYC, AMD EPYC 9755).", "r²SCAN+rVV10 search for saddles and their ends in our DFT code, with the learned potential PET-MAD choosing the steps (109 atoms): 3,781 s on 16 vCPUs (Intel Xeon).", "search for the lowest product with the learned potential PET-MAD and D3(BJ) (109 atoms): 347 s on 16 vCPUs (Intel Xeon).", "rev-vdW-DF2 single point of a molecule in our DFT code, with a search for lower electronic states, 2 runs (10 to 29 atoms): 24 to 35 s each on 8 vCPUs (AMD EPYC).", "RPBE single point of a molecule in our DFT code, with a search for lower electronic states, 2 runs (10 to 29 atoms): 21 s each on 8 vCPUs (AMD EPYC).", "HSE06-D3(BJ) single point of a molecule in our DFT code, with a search for lower electronic states (29 atoms): 10 s on one H200.", "ωB97M-V single point of a molecule in our DFT code, with a search for lower electronic states (29 atoms): 14 s on one H200.", "HSE06-D3(BJ) single point of a molecule in our DFT code, with a search for lower electronic states (10 atoms): 24 s on 8 vCPUs (AMD EPYC).", "ωB97M-V single point of a molecule in our DFT code, with a search for lower electronic states (10 atoms): 56 s on 8 vCPUs (AMD EPYC).", "rev-vdW-DF2 single point in our DFT code, with a search for lower electronic states (80 atoms): 46 s on 16 vCPUs (AMD EPYC).", "RPBE single point in our DFT code, with a search for lower electronic states (80 atoms): 44 s on 16 vCPUs (AMD EPYC).", "HSE06-D3(BJ) single point in our DFT code, with a search for lower electronic states (80 atoms): 22 s on one H200.", "ωB97M-V single point in our DFT code, with a search for lower electronic states (80 atoms): 53 s on one H200.", "rev-vdW-DF2 single points on 4 structures in our DFT code, with a search for lower electronic states (109 atoms): 263 s on 16 vCPUs (AMD EPYC).", "RPBE single points on 4 structures in our DFT code, with a search for lower electronic states (109 atoms): 247 s on 16 vCPUs (AMD EPYC).", "HSE06-D3(BJ) single points on 4 structures in our DFT code, with a search for lower electronic states (109 atoms): 93 s on one H100.", "ωB97M-V single points on 4 structures in our DFT code, with a search for lower electronic states (109 atoms): 213 s on one H100.", "r²SCAN+rVV10 force constants by finite differences in our DFT code, 5 runs (80 to 109 atoms): 521 to 1,547 s each on 16 vCPUs (AMD EPYC).", "r²SCAN+rVV10 force constants by finite differences in our DFT code, 2 runs (10 to 29 atoms): 257 to 644 s each on 8 vCPUs (AMD EPYC)."]}